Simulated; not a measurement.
{"series": "The residual resistivity of Ru (hcp) with Br on sites of Ru", "what_changes": "their number", "about": "These values are gathered from the members' own records, and the series may have further members that aren't given here. A pair of members is compared in the methods that have both. The methods disagree on it if two put it in opposite orders, each by more than any stated margin, and it's otherwise too close to tell if one is within that margin. Signs are counted likewise. A percentage is null where the mean size is within the margin. Agreement between methods doesn't show that they're right.", "quantities": [{"quantity": "the residual resistivity, in µΩ·cm", "methods_and_checks": ["The Kubo–Greenwood formula on plane-wave DFT in VASP, with our own extrapolation from an added scattering rate η to none, in three random supercells of about 200 sites, with their atoms at rest after relaxations by a learned potential and then PBEsol. The cells' scatter leaves a value unsure by several per cent or more, in all the methods alike, so close members' order is unsure. We didn't calculate whether a crystal would hold so much disorder. We compared about 680 of our results with about 3 defects for each 100 sites, in PBEsol, with the dilute limit by another method and program, which they needn't match exactly. In hosts with ample carriers, about 530 defects with no spin gave a median of 0.99 times that limit, with four fifths between 0.78 and 1.22 times, and all between 0.3 and 2.5. Another 70 weak scatterers, whose limit is under 5 µΩ·cm, gave 0.8 to 2.3 times, and 34 that were run with spin 0.2 to 1.9. In semimetals and other hosts with few carriers, 46 gave 0.1 to 3.3 times. That leaves out the cases that we call unresolved and ten whose guests lay in another place, and no larger amount was compared. The functionals share these errors, so their spread is no bound on them. This method narrowly passed its lab check on crystals. r²SCAN (or PBEsol, for three with moments) was off by a factor of 1.32 on average, where our limit for passing is 1.35, against the measured residual resistivities of 21 crystals with 2 to 26% of vacancies or solutes. It gave 0.6 to 1.3 times the measured value, but 3.5 times for one nitride whose perfect crystal is unstable. It put in the right order all ten pairs that differ only in amount, and whose measured values differ by over 20%. None had interstitials or exchanged atoms, and none was of NiAl, TiN, Ru, Mo, Rh or Ir."], "members": [{"member": "3.1 for each 100 of all its sites", "r²SCAN": 30.8, "PBEsol": 30.7, "LDA": 30.3}, {"member": "6.2 for each 100 of all its sites", "r²SCAN": 53.9, "PBEsol": 53.8, "LDA": 53.3}], "agreement": {"margin": 2.0, "all methods": {"on_each_member's_sign": {"agree": 2, "disagree": 0}, "on_each_pair's_order": {"agree": 1, "disagree": 0}}, "PBEsol against r²SCAN": {"on_each_member's_sign": {"agree": 2, "disagree": 0}, "on_each_pair's_order": {"agree": 1, "disagree": 0}, "mean_difference": -0.1, "mean_absolute_difference_as_percent_of_the_mean_size": 0.2, "mean_absolute_difference_in_changes_between_members_as_percent_of_their_mean_size": 0.0}, "LDA against r²SCAN": {"on_each_member's_sign": {"agree": 2, "disagree": 0}, "on_each_pair's_order": {"agree": 1, "disagree": 0}, "mean_difference": -0.55, "mean_absolute_difference_as_percent_of_the_mean_size": 1.3, "mean_absolute_difference_in_changes_between_members_as_percent_of_their_mean_size": 0.4}}}]}